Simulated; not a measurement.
{"formula": "C20H26Cl4F2N8P4", "space_group": "P-1", "property": "refractive index and optical absorption", "method": {"name": "r²SCAN+rVV10 by independent particles, moved to HSE06's gap, without excitons, local fields, phonons or spin–orbit coupling", "program": "dft", "known_error": "In our tests on three crystals of molecules or rare-gas atoms the refractive index was 6 to 9% too high, partly because their relaxed cells are denser than the measured ones."}, "notes": ["Local fields, which are strong in a molecule or a molecular ion, would lower the index most along its bonds, and can halve the birefringence.", "The onsets rest on HSE06's gap, which is too narrow in such crystals, and leave out excitons, which lower a real edge and so take back much of that error, or reverse it. In our two tests, that gap lay 0.3 and 0.4 eV above the measured edge of absorption.", "Coordinates of k are in the reciprocal axes of the conventional cell.", "The remaining notes are on the crystal's structure and ground state.", "In a crystal of molecules, the gap in r²SCAN+rVV10 was typically 35 to 45% narrower than by G₀W₀ in our tests."], "structure": {"cell": {"a": 8.459, "b": 9.108, "c": 9.359, "alpha": 74.62, "beta": 71.58, "gamma": 87.51}, "sites": [["C", "2i", 0.0749, 0.2441, 0.264], ["C", "2i", 0.1223, 0.3805, 0.1205], ["C", "2i", 0.149, 0.9728, 0.3276], ["C", "2i", 0.1783, 0.4316, 0.5974], ["C", "2i", 0.2199, 0.4031, 0.7345], ["C", "2i", 0.2516, 0.5584, 0.4782], ["C", "2i", 0.3299, 0.5011, 0.7519], ["C", "2i", 0.361, 0.659, 0.4908], ["C", "2i", 0.3876, 0.4689, 0.8942], ["C", "2i", 0.3985, 0.63, 0.6295], ["H", "2i", 0.0601, 0.7781, 0.6885], ["H", "2i", 0.0197, 0.9295, 0.3826], ["H", "2i", 0.0351, 0.3867, 0.0543], ["H", "2i", 0.0926, 0.356, 0.583], ["H", "2i", 0.1206, 0.2639, 0.3556], ["H", "2i", 0.1213, 0.487, 0.1533], ["H", "2i", 0.1692, 0.301, 0.8271], ["H", "2i", 0.2002, -0.0132, 0.4177], ["H", "2i", 0.2194, 0.8877, 0.2736], ["H", "2i", 0.4186, 0.7551, 0.3929], ["H", "2i", 0.3917, 0.5754, 0.9263], ["H", "2i", 0.4844, 0.707, 0.6423], ["H", "2i", 0.4832, 0.5665, 0.1384], ["P", "2i", 0.3383, 0.1744, 0.0733], ["P", "2i", 0.3643, 0.9571, 0.8773], ["N", "2i", 0.1564, 0.1148, 0.2093], ["N", "2i", 0.2912, 0.3536, 0.0297], ["N", "2i", 0.3768, 0.1028, 0.9288], ["N", "2i", 0.4898, 0.155, 0.1452], ["Cl", "2i", 0.1485, 0.8315, 0.013], ["Cl", "2i", 0.3198, 0.023, 0.668], ["F", "2i", 0.2172, 0.5847, 0.3413]], "relaxed_in": "r²SCAN+rVV10", "starting_structure": "a measured one from the Crystallography Open Database"}, "values": {"refractive_index_at_long_wavelengths": 1.73, "electronic_permittivity": 3.0, "refractive_index_at_589_nm": 1.76, "refractive_index_at_589_nm_by_polarisation": {"at 49° from b": 1.66, "at 43° from b": 1.79, "at 19° from c": 1.82}, "birefringence_at_long_wavelengths": 0.142, "birefringence_at_589_nm": 0.158, "abbe_number": 36, "onset_of_direct_absorption_at_1_per_μm_eV": 4.85, "onset_above_band_gap_eV": 0.05, "onset_of_direct_absorption_at_10_per_μm_eV": 5.43, "direct_absorption_at_589_nm_per_μm": 0, "efficiency_of_an_ideal_solar_cell_0.5_μm_thick_by_direct_absorption_percent": 0.0}, "ground_state": {"method": "r²SCAN+rVV10", "program": "dft", "energy_above_hull_meV_per_atom": 226, "magnetic_order": "none"}, "notes_on_the_results": {"notes": ["Every transition is moved up by 1.01 eV, which makes the least direct gap 4.84 eV, as in HSE06. The band gap in HSE06 is 4.80 eV, and without phonons nothing is absorbed between the two.", "The transition across r²SCAN+rVV10's least direct gap, at a point near k = (0.29, −0.28, 0.04), is weak: its Kane energy 2|p|²/m is 0.09 eV, as a mean over polarisations. The first transition at that point whose mean Kane energy is 1 eV or more lies 1.04 eV higher.", "Some polarisation reaches 1 per μm at 4.84 eV, and at 5.23 eV all of them do, a spread of 0.39 eV. The first polarisation lies at 14° from c and the last at 47° from a, 83° apart.", "Up to 12 eV, the mean ε₂, smoothed by 0.1 eV, has peaks of 3.5 at 6.4 eV, 1.7 at 7.9 eV and 3.1 at 11.3 eV.", "The remaining notes are on the crystal's structure and ground state.", "Its volume ends 5% smaller than in the measured structure from which it began. The calculation leaves out thermal and zero-point expansion."]}, "run_times": {"this_property": ["HSE06 single point with band energies (64 atoms, 8 k-points, bands at 5 k-points): 44 s on 32 vCPUs (Intel Xeon).", "r²SCAN+rVV10 single point with independent-particle optics (64 atoms, 36 k-points, 262 bands, k·p interpolation between the k-points): 2.2 min on 16 vCPUs (Intel Xeon).", "r²SCAN+rVV10 single point with independent-particle optics (64 atoms, 36 k-points, 1 k-point for the optics, 98 empty bands): 48 s on 16 vCPUs (Intel Xeon).", "Together these used 72 vCPU-minutes."]}}